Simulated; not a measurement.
{"formula": "Na2PdS2", "space_group": "Immm", "property": "refractive index and optical absorption", "method": {"name": "r²SCAN by independent particles, moved to HSE06's gap, without excitons, local fields, phonons or spin–orbit coupling", "program": "dft", "known_error": "In our tests on 54 crystals with direct gaps over 1.2 eV, it missed the refractive index measured below the gap by 3% on average, while Abbe numbers were about a quarter too high, and absorption near the edge was often only half the measured."}, "notes": ["The onsets share the error of HSE06's gap. In our tests on nine compounds of Pd, Pt or Ir without moments, none an oxide, fluoride or chloride, HSE06 missed the measured gap by 0.3 eV on average, either way.", "Coordinates of k are in the reciprocal axes of the conventional cell."], "caution": "The crystal's structure or ground state is in some doubt; see the notes after the results.", "structure": {"cell": {"a": 3.515, "b": 6.712, "c": 8.352}, "sites": [["Na", "4i", 0, 0, 0.3032], ["Pd", "2b", 0, 0.5, 0.5], ["S", "4g", 0, 0.2355, 0]], "relaxed_in": "r²SCAN", "starting_structure": "a guess, made by putting other elements into another crystal's structure, and relaxing or resizing it with learned potentials"}, "values": {"refractive_index_at_long_wavelengths": 2.46, "electronic_permittivity": 6.06, "refractive_index_at_589_nm": 2.79, "refractive_index_at_589_nm_by_polarisation": {"along a": 3.16, "along b": 3.03, "along c": 2.06}, "birefringence_at_long_wavelengths": 0.78, "birefringence_at_589_nm": 1.099, "abbe_number": null, "onset_of_direct_absorption_at_1_per_μm_eV": 2.43, "onset_above_band_gap_eV": 0.8, "onset_of_direct_absorption_at_10_per_μm_eV": 2.48, "direct_absorption_at_589_nm_per_μm": 0, "efficiency_of_an_ideal_solar_cell_0.5_μm_thick_by_direct_absorption_percent": 8.8}, "ground_state": {"method": "r²SCAN", "program": "dft", "energy_above_hull_meV_per_atom": 14, "magnetic_order": "none"}, "notes_on_the_results": {"notes": ["Every transition is moved up by 0.88 eV, which makes the least direct gap 2.35 eV, as in HSE06. The band gap in HSE06 is 1.63 eV, and without phonons nothing is absorbed between the two.", "The transition across r²SCAN's least direct gap, at a point near k = (0.25, 0.5, 0), is forbidden or nearly so: its Kane energy 2|p|²/m is under 0.01 eV. The first transition at that point whose mean Kane energy is 1 eV or more lies 1.47 eV higher.", "Some polarisation reaches 1 per μm at 2.42 eV, and at 2.96 eV all of them do, a spread of 0.54 eV. By axis, it is first reached at 2.50 eV along a, 2.42 eV along b and 2.96 eV along c.", "Up to 9 eV, the mean ε₂, smoothed by 0.1 eV, has peaks of 6.8 at 3.4 eV, 8.2 at 3.9 eV, 5.6 at 4.5 eV and 5.7 at 6.0 eV.", "The mean index rises by 0.4179 from 656 to 486 nm, for an Abbe number of 4.3, which doesn't count, since the crystal absorbs at or near those wavelengths.", "Sunlight (AM1.5G) offers 24.7 mA/cm² above the band gap of 1.63 eV, of which a film 500 nm thick on a mirror, with no reflection at its front, absorbs 7.3 by direct transitions. With only the radiative loss of a perfect absorber with that gap, a film's efficiency would be 8.8%. With so indirect a gap a real film also absorbs with a phonon's help, as silicon does, and could be far more efficient.", "The remaining notes are on the crystal's structure and ground state.", "The crystal lies 14 meV per atom above another structure of this formula, one from the Materials Project in space group Cmc2_1.", "At its size, the gap in r²SCAN is typically 20 to 40% too narrow, by our tests, and can be under half the real one."]}, "run_times": {"this_property": ["HSE06 single point with band energies (5 atoms, 144 k-points, bands at 5 k-points): 10 s on 16 vCPUs (Intel Xeon).", "r²SCAN single point with independent-particle optics (5 atoms, 360 k-points, 49 bands, k·p interpolation between the k-points): 44 s on 4 vCPUs (Intel Xeon).", "r²SCAN single point with independent-particle optics (5 atoms, 360 k-points, 1 k-point for the optics, 13 empty bands): 15 s on 4 vCPUs (Intel Xeon).", "Together these used 6.6 vCPU-minutes."]}}